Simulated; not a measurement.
{"material": "amorphous SiO₂/largely crystalline HfO₂ with an oxide layer of 75% Zr and 25% B", "family": "dipole layers between amorphous silica and largely crystalline hafnia", "design": {"dopant": "B", "codopant": "Zr", "share": 75}, "added_cations_1e14_per_cm2": {"B": 1.81, "Zr": 5.44}, "method": "Learned potentials made this structure. NEP89 quenched the two films, and PET-MAD relaxed them, and then, with every mass set to 25 u, melted the middle of the stack at 5000 K, held it at 3200 K for 4.5 ps, cooled it to 1400 K in 9 ps and then to 100 K, and relaxed it. r²SCAN at 500 eV (PAW, Γ point, dipole correction) then relaxed it for up to 12 steps, towards 0.12 eV/Å. Atoms tagged 0 stayed where the potentials put them, and those tagged 2 moved as one body. The undoped stacks' and crystalline oxides' values were calculated beforehand in the DFT code, with the same PAW files. A threshold shift is the vacuum step of a blank, which is the same stack with a layer of HfO₂, less this stack's.", "check_against_measurements": "This method missed its check: for six elements, differences between mean shifts were 0.32 V off, where 0.25 was allowed and predicting no change gives 0.44. That supports a large change's direction, and not its size. The other quantities are unchecked. No measured shift was compared for B. No measured shift was compared for Zr.", "limits": "There is no silicon channel, gate metal or fixed charge, and the layer was put at the interface by hand. The potentials have no explicit long-range electrostatics. PET-MAD's energies favour large dipoles more than r²SCAN's do, so it probably exaggerates differences between layers. The slab's free faces can set its gap. The melt's height is fixed by an assumed volume for each oxide, which the added thickness mostly repeats.", "note": "This is one small glass. Its step scatters from glass to glass by 0.6 to 1.2 V, depending on the layer, so only the mean of many is a prediction. A state's shares are as the DFT code divides it among the atoms, and another division would give other shares.", "zero_of_the_shifts": "The blank only adds HfO₂ to HfO₂, which should shift nothing, yet its vacuum step lies 0.26 ± 0.05 V from that of the stack with no layer, for an unknown cause. So the zero of these shifts is unsure by about that much, and those from the blank were mostly more negative than the measured ones. This layer's mean shift is negative from the blank and positive from the stack with no layer, so the calculation doesn't show which way it moves a threshold.", "threshold_shift_of_all_cells_V": {"mean": -0.106, "standard_error": 0.074, "cells": 128, "mean_from_the_stack_with_no_layer": 0.158}, "r2SCAN": {"vacuum_step_hafnia_less_silica_eV": -3.169, "slab_gap_eV": 3.159, "highest_filled_state_shares": {"O": 0.96, "Si": 0.04, "Hf": 0.0, "B": 0.0, "Zr": 0.01}, "lowest_empty_state_shares": {"O": 0.39, "Si": 0.0, "Hf": 0.61, "B": 0.0, "Zr": 0.0}, "threshold_shift_V": 1.576, "largest_force_left_eV_per_angstrom": 0.09, "dopants": {"B": {"effective_coordination_number": 2.89, "oxygen_bond_angstrom": 1.37, "share_of_its_oxygens_on_Si": 0.17, "share_of_its_oxygens_on_Hf": 0.5}, "Zr": {"effective_coordination_number": 4.79, "oxygen_bond_angstrom": 2.048, "share_of_its_oxygens_on_Si": 0.3, "share_of_its_oxygens_on_Hf": 0.48}}, "Si_O_Si_bridges": 44, "oxygens_on_one_Si": 9, "O_O_bonds": 0}, "structure_from_the_learned_potentials": {"cell_angstrom": [10.5, 10.5, 29.0], "elements": "O O O Si O O Si O O Si Si Si O O Si Si O Si O Si O Si Si Si O O Si O Si O O O Si Si O O Si O O Si O O Si O O O O O O O O O O Si O Si Si O O Si O O O O O O O O Si O O O O O O O Hf Hf Hf Hf Hf Hf O Hf O Hf O O O O Hf O Hf O O O Hf O O Hf O O O O O O Hf Hf O O O O Hf Hf O O O O O O O O O O Hf O O O O O Hf Hf Hf Hf O Hf O Hf O O O O O Hf O B O Zr Zr Zr O O B O O O O O O Zr O O O Zr Zr O O", "tags": "10010000100000111011110111110010001010000100001011110011000110000111010121122221211111121222112222112211111121212121211121222121221122221212122111111111111111111111111", "positions_angstrom": [[0.634, 0.284, 12.808], [1.394, 6.51, 7.38], [8.62, 4.161, 5.123], [0.495, 6.908, 11.116], [8.257, 10.079, 8.662], [5.277, 7.773, 5.594], [3.845, 8.242, 6.162], [9.301, 0.424, 6.561], [5.119, 8.564, 9.903], [4.896, 7.31, 8.873], [1.675, 0.043, 8.748], [8.517, 4.153, 8.251], [9.757, 8.275, 7.294], [2.667, 0.768, 7.711], [8.332, 10.073, 10.255], [6.503, 0.735, 12.197], [5.483, 1.986, 12.15], [6.628, 7.547, 6.448], [4.616, 6.04, 9.803], [0.753, 9.94, 11.439], [4.12, 1.924, 9.901], [6.096, 8.582, 11.201], [4.367, 3.67, 6.165], [3.703, 5.608, 14.857], [9.847, 10.138, 10.691], [9.825, 6.198, 11.992], [7.202, 3.795, 10.61], [1.76, 5.917, 11.211], [2.022, 5.938, 5.998], [6.277, 7.185, 8.015], [7.659, 8.714, 10.798], [3.202, 4.806, 6.031], [3.911, 0.792, 6.701], [8.727, 9.536, 7.212], [6.471, 2.819, 9.518], [3.847, 7.892, 7.766], [2.549, 4.938, 12.26], [3.892, 2.138, 5.743], [4.679, 3.568, 7.755], [0.535, 7.675, 8.101], [0.061, 2.708, 6.291], [8.259, 3.315, 11.74], [7.195, 4.681, 5.793], [7.486, 8.92, 6.381], [1.434, 8.998, 8.344], [0.747, 5.16, 5.281], [5.658, 9.827, 12.143], [3.81, 9.864, 5.92], [0.07, 7.107, 9.55], [7.443, 0.77, 10.869], [0.931, 8.359, 11.724], [2.956, 1.575, 12.492], [7.202, 4.192, 7.331], [10.064, 4.243, 5.942], [6.048, 7.137, 11.882], [5.124, 5.903, 11.379], [5.148, 2.332, 8.683], [7.341, 6.294, 5.732], [0.371, 0.977, 8.547], [3.994, 2.291, 11.498], [1.889, 10.49, 10.368], [2.702, 7.331, 5.408], [9.688, 4.899, 7.394], [8.979, 2.593, 8.367], [5.714, 4.137, 5.315], [3.022, 5.486, 16.327], [6.098, 4.632, 11.417], [8.162, 4.767, 9.678], [9.943, 1.676, 7.416], [3.92, 5.974, 12.41], [5.21, 1.019, 7.697], [2.497, 4.98, 13.943], [9.953, 0.793, 23.877], [1.72, 2.116, 15.396], [9.798, 7.134, 19.762], [1.204, 3.186, 21.861], [2.956, 4.603, 22.343], [1.203, 1.941, 23.449], [8.209, 7.185, 23.452], [1.179, 2.934, 19.703], [6.455, 4.604, 22.342], [9.899, 0.487, 18.156], [9.094, 1.064, 16.336], [8.24, 8.354, 19.788], [9.464, 6.637, 16.94], [2.988, 0.226, 18.51], [7.567, 1.75, 18.658], [8.215, 8.435, 21.87], [1.238, 4.221, 18.183], [1.205, 5.714, 22.062], [9.956, 9.85, 22.355], [1.207, 8.435, 21.869], [0.994, 8.35, 19.759], [9.308, 3.641, 17.606], [9.959, 8.482, 23.832], [2.955, 8.484, 23.825], [8.205, 1.938, 23.447], [2.953, 3.236, 23.818], [6.766, 2.935, 15.145], [8.343, 3.326, 19.591], [9.954, 3.234, 23.823], [4.704, 0.465, 22.059], [10.104, 4.335, 20.24], [6.865, 4.79, 16.47], [6.438, 9.706, 20.134], [2.956, 4.294, 20.186], [4.869, 8.271, 19.777], [8.661, 3.24, 15.745], [4.706, 5.718, 22.054], [8.103, 5.257, 18.93], [6.452, 3.235, 23.813], [9.988, 1.822, 19.641], [2.953, 9.852, 22.352], [6.456, 0.211, 18.221], [2.96, 6.041, 23.871], [6.601, 7.168, 19.789], [8.207, 0.462, 22.063], [9.899, 9.653, 20.25], [2.964, 9.266, 20.116], [1.512, 6.749, 18.699], [2.954, 0.795, 23.874], [6.53, 7.267, 16.978], [1.202, 0.463, 22.064], [4.702, 3.192, 21.859], [6.454, 9.853, 22.351], [6.364, 3.995, 20.148], [6.456, 6.042, 23.87], [8.317, 9.597, 18.174], [8.21, 3.186, 21.861], [8.207, 5.715, 22.059], [10.122, 5.547, 18.393], [4.559, 2.99, 19.777], [4.703, 1.941, 23.443], [4.708, 7.188, 23.449], [9.955, 6.04, 23.875], [9.956, 4.601, 22.347], [9.254, 8.615, 15.112], [1.206, 7.186, 23.453], [4.842, 1.312, 18.704], [6.457, 8.484, 23.823], [1.048, 9.697, 18.282], [4.706, 8.44, 21.867], [6.452, 0.795, 23.872], [2.913, 5.348, 18.206], [3.458, 3.812, 11.476], [6.136, 4.1, 15.471], [2.777, 1.701, 19.937], [9.558, 4.384, 12.783], [1.277, 2.034, 13.464], [8.235, 6.942, 15.471], [6.356, 10.346, 16.264], [1.361, 1.58, 17.735], [2.045, 1.425, 16.466], [4.674, 9.314, 18.04], [9.834, 2.806, 14.185], [4.168, 7.194, 14.931], [4.36, 6.64, 18.829], [4.672, 4.156, 18.159], [3.044, 0.49, 16.536], [5.33, 8.442, 15.92], [5.033, 4.618, 14.862], [7.485, 0.629, 13.48], [8.749, 5.134, 14.578], [8.054, 10.173, 15.069], [6.24, 5.602, 18.305], [6.812, 8.386, 14.663], [1.018, 3.802, 12.403]]}, "structure_after_r2SCAN": {"cell_angstrom": [10.5, 10.5, 29.0], "elements": "O O O Si O O Si O O Si Si Si O O Si Si O Si O Si O Si Si Si O O Si O Si O O O Si Si O O Si O O Si O O Si O O O O O O O O O O Si O Si Si O O Si O O O O O O O O Si O O O O O O O Hf Hf Hf Hf Hf Hf O Hf O Hf O O O O Hf O Hf O O O Hf O O Hf O O O O O O Hf Hf O O O O Hf Hf O O O O O O O O O O Hf O O O O O Hf Hf Hf Hf O Hf O Hf O O O O O Hf O B O Zr Zr Zr O O B O O O O O O Zr O O O Zr Zr O O", "tags": "10010000100000111011110111110010001010000100001011110011000110000111010121122221211111121222112222112211111121212121211121222121221122221212122111111111111111111111111", "positions_angstrom": [[0.67, 0.202, 12.793], [1.394, 6.51, 7.38], [8.62, 4.161, 5.123], [0.511, 6.85, 11.09], [8.257, 10.079, 8.662], [5.277, 7.773, 5.594], [3.845, 8.242, 6.162], [9.301, 0.424, 6.561], [5.1, 8.58, 9.884], [4.896, 7.31, 8.873], [1.675, 0.043, 8.748], [8.517, 4.153, 8.251], [9.757, 8.275, 7.294], [2.667, 0.768, 7.711], [8.334, 10.004, 10.249], [6.53, 0.726, 12.166], [5.531, 1.994, 12.131], [6.628, 7.547, 6.448], [4.575, 6.065, 9.834], [0.778, 9.853, 11.418], [4.154, 1.824, 9.889], [6.039, 8.591, 11.198], [4.367, 3.67, 6.165], [3.619, 5.349, 14.712], [9.85, 9.996, 10.699], [9.857, 6.135, 11.995], [7.177, 3.822, 10.6], [1.751, 5.821, 11.14], [2.022, 5.938, 5.998], [6.277, 7.185, 8.015], [7.611, 8.672, 10.817], [3.202, 4.806, 6.031], [3.911, 0.792, 6.701], [8.727, 9.536, 7.212], [6.452, 2.837, 9.53], [3.847, 7.892, 7.766], [2.481, 4.773, 12.152], [3.892, 2.138, 5.743], [4.679, 3.568, 7.755], [0.535, 7.675, 8.101], [0.061, 2.708, 6.291], [8.211, 3.273, 11.724], [7.195, 4.681, 5.793], [7.486, 8.92, 6.381], [1.434, 8.998, 8.344], [0.747, 5.16, 5.281], [5.623, 9.859, 12.117], [3.81, 9.864, 5.92], [0.062, 7.093, 9.546], [7.489, 0.737, 10.861], [1.007, 8.277, 11.714], [3.021, 1.52, 12.501], [7.202, 4.192, 7.331], [10.064, 4.243, 5.942], [5.877, 7.187, 11.948], [5.06, 5.897, 11.406], [5.148, 2.332, 8.683], [7.341, 6.294, 5.732], [0.371, 0.977, 8.547], [4.031, 2.222, 11.466], [1.887, 10.471, 10.371], [2.702, 7.331, 5.408], [9.688, 4.899, 7.394], [8.979, 2.593, 8.367], [5.714, 4.137, 5.315], [2.96, 5.175, 16.206], [6.11, 4.685, 11.429], [8.164, 4.772, 9.684], [9.943, 1.676, 7.416], [3.856, 5.807, 12.456], [5.21, 1.019, 7.697], [2.38, 4.704, 13.842], [9.785, 0.382, 23.781], [1.693, 1.944, 15.378], [9.651, 6.767, 19.706], [1.036, 2.776, 21.766], [2.788, 4.193, 22.247], [1.036, 1.53, 23.353], [8.041, 6.775, 23.356], [1.018, 2.586, 19.581], [6.288, 4.194, 22.246], [9.745, 0.165, 18.028], [8.982, 0.789, 16.231], [8.096, 7.984, 19.673], [9.266, 6.388, 16.947], [2.827, -0.121, 18.427], [7.422, 1.413, 18.542], [8.047, 8.024, 21.774], [1.092, 3.883, 18.068], [1.037, 5.303, 21.966], [9.788, 9.439, 22.259], [1.039, 8.025, 21.773], [0.838, 7.99, 19.653], [9.149, 3.343, 17.499], [9.791, 8.071, 23.736], [2.787, 8.073, 23.729], [8.037, 1.528, 23.351], [2.785, 2.825, 23.722], [6.701, 2.708, 15.0], [8.176, 2.983, 19.484], [9.786, 2.824, 23.727], [4.536, 0.055, 21.963], [9.947, 3.972, 20.14], [6.694, 4.55, 16.357], [6.291, 9.338, 20.053], [2.784, 3.935, 20.088], [4.715, 7.916, 19.675], [8.591, 2.992, 15.595], [4.539, 5.307, 21.958], [7.925, 4.912, 18.855], [6.284, 2.824, 23.717], [9.822, 1.476, 19.524], [2.785, 9.441, 22.256], [6.311, -0.125, 18.149], [2.792, 5.63, 23.775], [6.441, 6.822, 19.688], [8.039, 0.051, 21.967], [9.735, 9.272, 20.172], [2.803, 8.906, 20.032], [1.356, 6.409, 18.58], [2.786, 0.385, 23.778], [6.372, 7.008, 16.919], [1.035, 0.053, 21.968], [4.534, 2.781, 21.763], [6.286, 9.442, 22.255], [6.203, 3.615, 20.08], [6.288, 5.631, 23.774], [8.173, 9.27, 18.09], [8.043, 2.775, 21.765], [8.039, 5.304, 21.963], [9.959, 5.211, 18.304], [4.396, 2.649, 19.673], [4.535, 1.53, 23.347], [4.54, 6.777, 23.353], [9.788, 5.629, 23.779], [9.788, 4.19, 22.251], [9.147, 8.373, 15.071], [1.039, 6.776, 23.358], [4.691, 0.952, 18.662], [6.29, 8.073, 23.727], [0.888, 9.354, 18.199], [4.538, 8.029, 21.771], [6.284, 0.384, 23.776], [2.763, 5.007, 18.066], [3.446, 3.721, 11.355], [6.029, 3.849, 15.327], [2.605, 1.347, 19.847], [9.566, 4.293, 12.708], [1.315, 1.95, 13.409], [8.115, 6.717, 15.408], [6.223, 10.095, 16.196], [1.207, 1.249, 17.652], [1.941, 1.151, 16.393], [4.517, 8.975, 17.947], [9.862, 2.697, 14.109], [4.04, 6.937, 14.881], [4.193, 6.29, 18.749], [4.524, 3.813, 18.069], [2.903, 0.176, 16.46], [5.178, 8.193, 15.843], [4.935, 4.352, 14.695], [7.505, 0.536, 13.455], [8.665, 4.94, 14.523], [7.923, 9.92, 14.981], [6.084, 5.287, 18.182], [6.692, 8.146, 14.609], [0.973, 3.643, 12.218]]}, "run_times": ["melt and quench of 2 cells with the learned potential PET-MAD, 64 runs (167 atoms): 2,121 to 6,222 s each on 4 vCPUs (AMD EPYC, Intel Xeon).", "r²SCAN relaxation, 128 runs (167 atoms): 126 to 1,137 s each on 16 vCPUs (AMD EPYC, Intel Xeon).", "HSE06 single point, 4 runs (167 atoms): 639 to 1,405 s each on 16 vCPUs (AMD EPYC, Intel Xeon)."]}